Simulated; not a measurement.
{"formula": "Sr2InTaO6", "space_group": "I4/m", "property": "spin–orbit splittings at the band edges", "method": {"name": "r²SCAN with spin–orbit coupling", "program": "dft", "known_error": "In our tests on 11 semiconductors with no atom heavier than tellurium, r²SCAN's split-off energies were typically 5% under the measured ones (in Carrier and Wei, arXiv:cond-mat/0403409), while its gaps are usually too narrow, and its spin splittings have had only one test against measurement (Sakano et al., arXiv:1205.3005)."}, "notes": ["The bands, and so the gap, were made self-consistent with spin–orbit coupling, with no atom moved.", "The crystal has an inversion, which with time reversal keeps every level twofold, so no band's spins are split.", "Coordinates of k are in the reciprocal axes of the conventional cell.", "The remaining notes are on the crystal's structure and ground state.", "A real form can lie above another if it is made at high pressure or temperature. DFT can also misrank two forms, as r²SCAN puts rutile above anatase, and hcp Co above bcc.", "In a wide-gap oxide of Ti, V, Nb, Ta, Mo or W, the gap in r²SCAN is typically 0 to 15% below the measured edge of absorption, by our tests."], "structure": {"cell": {"a": 5.707, "c": 8.248}, "sites": [["Sr", "4d", 0, 0.5, 0.25], ["In", "2a", 0, 0, 0], ["Ta", "2b", 0, 0, 0.5], ["O", "4e", 0, 0, 0.2596], ["O", "8h", 0.2063, 0.3144, 0]], "relaxed_in": "r²SCAN", "starting_structure": "a calculated one from the Materials Project"}, "values": {"r²SCAN_gap_without_the_coupling_eV": 4.85, "r²SCAN_gap_with_the_coupling_eV": 4.81, "valence_top_at": "near k = (0.33, 0.33, 0)", "conduction_bottom_at": "zone-boundary point k = (0.5, 0.5, 0)", "valence_spin_splitting_meV": 0, "valence_spin_splitting_coefficient_α_eV_Å": 0, "conduction_spin_splitting_meV": 0, "conduction_spin_splitting_coefficient_α_eV_Å": 0}, "measured": ["Measured on Sr2TaInO6 (P21/c): band gap 3.84 eV (powder, diffuse reflectance)."], "ground_state": {"method": "r²SCAN", "program": "dft", "energy_above_hull_meV_per_atom": 7, "magnetic_order": "none"}, "notes_on_the_results": {"notes": ["Without the coupling, neither edge is a threefold level that lies clear of the other bands, so no split-off energy is given.", "The remaining notes are on the crystal's structure and ground state.", "The crystal lies 7 meV per atom above another structure of this formula, a measured one (COD 1544359) in space group P2_1/c."]}, "run_times": {"this_property": ["r²SCAN+SOC single point with band energies (10 atoms, 4×4×4 k-mesh, with a search for the band edges over many further k-points): 5 s on 16 vCPUs (AMD EPYC)."]}}